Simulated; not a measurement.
{"formula": "SrAu2F8", "space_group": "I422", "property": "piezoelectric response", "method": {"name": "r²SCAN, from the Berry phases and stresses of strained cells, the Born charges and the vibrations at Γ, at 0 K", "program": "dft", "known_error": "In our tests of r²SCAN on three crystals like wurtzite, d₃₃ was 2 to 20% from the measured one, and a soft crystal's coefficients, or those whose electrons' and atoms' parts largely cancel, can be much further off."}, "notes": ["The coefficients are the independent ones of one domain, in Voigt's notation, with x along a and y in the plane of a and b. e is for a held strain, and d for a free crystal. Both change sign in the inverted crystal.", "The values leave out spin–orbit coupling.", "The remaining notes are on the crystal's structure and ground state.", "In our tests on compounds of Rh, Ir, Pd, Pt or Au with oxygen or a halogen, the gap in r²SCAN was typically 30 to 50% narrower than HSE06's, which may itself be too wide."], "caution": "Some of these results are doubtful; see the notes after them.", "structure": {"cell": {"a": 5.729, "c": 11.086}, "sites": [["Sr", "2a", 0, 0, 0], ["Au", "4d", 0, 0.5, 0.25], ["F", "16k", 0.164, 0.3244, 0.8726]], "relaxed_in": "r²SCAN", "starting_structure": "a calculated one, made by putting other elements into a structure from the Materials Project or the Crystallography Open Database and relaxing it with the learned potential PET-OMat"}, "values": {"largest_longitudinal_e_C_per_m2": 0.0, "largest_longitudinal_d_pC_per_N": 0.0, "largest_shear_d_pC_per_N": 0.9, "size_of_hydrostatic_d_pC_per_N": 0.0, "largest_longitudinal_g_mV_m_per_N": 0.0, "largest_thickness_coupling_k2_percent": 0.0, "largest_shear_thickness_coupling_k2_percent": 0.0, "largest_clamped_film_e31f_C_per_m2": 0.02, "largest_harvesting_figure_GPa": 0.01, "e_C_per_m2": {"e14": 0.01}, "d_pC_per_N": {"d14": 0.9}, "elastic_constants_GPa": {"C11": 40.2, "C12": 26.0, "C13": 26.2, "C33": 55.3, "C44": 15.7, "C66": 16.7}}, "ground_state": {"method": "r²SCAN", "program": "dft", "energy_above_hull_meV_per_atom": 7, "magnetic_order": "none"}, "notes_on_the_results": {"notes": ["Its symmetry allows a shear response alone, and no longitudinal one. Of e₁₄, −0.07 comes from the electrons with the atoms held, and +0.08 from the atoms' shifts, which follow the vibration at 548 cm⁻¹ (100% F, by kinetic energy).", "A plate's most nearly longitudinal thickness vibration has a coupling k² of under 0.1%, however the plate is cut. A shear thickness vibration's k² is under 0.1% in any cut.", "In a film that its substrate holds in the plane, the transverse coefficient e₃₁,f, which is the charge on its faces for a stretch in the plane, is up to 0.02 C/m² in size, with the film's normal along (x, y, z) = (0.41, 0.90, 0.14). The harvesting figure e₃₁,f²/ε is under 0.1 GPa.", "The largest shear coefficient of any cut is 0.9 pC/N in size, with the field along any direction normal to c, and the shear in the plane normal to the field. The crystal isn't polar, so an equal pressure on all sides gives no polarisation.", "No total e here reaches 0.1 C/m², and two programs' values can differ by 0.02 C/m², so e and the figures that follow from it are rough.", "The remaining notes are on the crystal's structure and ground state.", "The crystal lies 7 meV per atom above another structure of this formula, one built by analogy with a form of BaAu₂F₈, in space group I-4."]}, "run_times": {"this_property": ["r²SCAN DFPT Γ-point phonons, permittivity and Born charges with their ground state (11 atoms, 75 k-points, further k-points of its own for the field's response): 22 s on 16 vCPUs (AMD EPYC).", "r²SCAN single point with Berry-phase polarisation, 5 runs (11 atoms, 5×5×5 k-mesh): 14 to 23 s each on 4 vCPUs (AMD EPYC), summing to 92 s.", "Together these used 12 vCPU-minutes."]}}